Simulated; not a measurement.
{"formula": "Sc2Mg", "space_group": "Cmcm", "property": "electric field gradients and quadrupole couplings", "method": {"name": "r²SCAN", "program": "dft", "known_error": "In our tests on 74 crystals, none a known magnet or with a U, 83 quadrupole couplings lay typically 10% from the measured ones, but small ones can be far off, and in four salts with nearly degenerate d orbitals Fe's Mössbauer splittings were mostly 1.6 to 3 times too large."}, "notes": ["The gradients are for atoms at rest. Vzz is the tensor's principal value of largest size. A coupling is the size of eQVzz/h, for the isotope's tabulated quadrupole moment Q (Stone, IAEA, INDC(NDS)-0833, 2021). A site's number counts its element's sites in the structure's order.", "The gradients are those of the magnetic state, whose order, uneven filling of the orbitals or slight distortion can give a site a gradient or an asymmetry that the structure's symmetry forbids. Where it makes a site's atoms differ, the largest is given. An NQR line leaves out the hyperfine field of that order, which would split it."], "caution": "Some of these results are doubtful; see the notes after them.", "structure": {"cell": {"a": 3.344, "b": 16.44, "c": 5.23}, "sites": [["Sc", "4c", 0, 0.1032, 0.25], ["Sc", "4c", 0, 0.7745, 0.25], ["Mg", "4c", 0, 0.4382, 0.25]], "relaxed_in": "r²SCAN", "starting_structure": "a calculated one from the Materials Project"}, "values": {"sites": {"Sc1": {"Vzz_1e21_V_per_m2": 0.73, "asymmetry": 0.41, "Vzz_axis": "along c", "isotope": "45Sc", "quadrupole_coupling_size_MHz": 3.88, "highest_NQR_line_MHz": 0.817}, "Sc2": {"Vzz_1e21_V_per_m2": -0.54, "asymmetry": 0.59, "Vzz_axis": "along a (towards a neighbouring Sc)", "isotope": "45Sc", "quadrupole_coupling_size_MHz": 2.87, "highest_NQR_line_MHz": 0.593}, "Mg": {"Vzz_1e21_V_per_m2": 0.06, "asymmetry": 0.35, "isotope": "25Mg", "quadrupole_coupling_size_MHz": 0.312, "highest_NQR_line_MHz": 0.091}}}, "ground_state": {"method": "r²SCAN", "program": "dft", "energy_above_hull_meV_per_atom": 6, "magnetic_order": "ferromagnetic", "kind_of_order_is_decided_in_this_method": false}, "notes_on_the_results": {"notes": ["At Mg, a coarser mesh of k-points may change the gradient by up to a quarter, or by 0.04 × 10²¹ V/m² where it is small.", "The remaining notes are on the crystal's structure and ground state.", "Learned potentials relaxed some other structures of this formula and put them higher, and DFT didn't calculate them, so one may still be lower.", "The magnetic order is undecided, since the lowest states are too close to rank with confidence. DFT often gives a metal weak moments that the real one lacks, so this one's may not be real."]}, "run_times": {"this_property": ["r²SCAN single point with electric field gradients, 2 runs (6 atoms, spin-polarised): 41 s (1,280 k-points) and 69 s (2,880 k-points) on 16 vCPUs (AMD EPYC)."]}}